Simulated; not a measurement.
{"formula": "LaRuSi3", "space_group": "I4mm", "property": "optical response and colour of a metal", "method": {"name": "r²SCAN", "program": "dft", "known_error": "In our tests on 21 metals, its reflectance near 633 nm missed the measured one by 4 percentage points in the median, but by 19 to 28 in copper, TiN and AuAl₂, and in an earlier test by 38 in VN."}, "notes": ["The spectrum is that of independent particles, without local fields or spin–orbit coupling. The free electrons' damping isn't calculated, but taken as 0.1 eV. The transitions between bands are smeared by 0.1 eV, and their lifetimes, which would smooth peaks and dips, are left out.", "A reflectance is a flat surface's at normal incidence, and the colour is that of its mirror reflection in daylight. They and ε are means over polarisations. The film is free-standing and has that mean ε, and the sunlight is AM1.5G. The sphere is far smaller than the wavelength, and a value for a range is a mean over photon energy.", "r²SCAN misplaces the f levels of La, so the transitions from or to them are unreliable.", "The lowest plasmon is taken as the first energy at which ε₁ rises through zero with an ε₂ under 2, or under 5 if that zero is sharp. The strongest peak of energy loss can lie far higher. Over 8 eV ε₁ often grazes zero, so the plasmon can be many eV wide, and another zero could have counted. Its energy hasn't been tested against measurement."], "values": {"unscreened_plasma_energy_of_free_electrons_eV": 4.28, "least_unscreened_plasma_energy_over_polarisations_eV": 3.84, "polarisation_of_plasmon_and_onset": "along c", "lowest_plasmon_eV": 15.73, "interband_onset_eV": null, "reflectance_percent": {"450 nm": 50, "550 nm": 54, "633 nm": 57, "650 nm": 57}, "permittivity_at_633_nm": {"ε1": -1.9, "ε2": 25}, "interband_ε2": {"0.5 eV": 13, "0.75 eV": 24, "1 eV": 38, "1.25 eV": 27, "1.5 eV": 35, "2 eV": 23, "3 eV": 13, "5 eV": 11}, "plasmonic_quality_−ε1/ε2_at_633_nm": 0.08, "colour_CIELAB": {"L*": 79, "a*": 0, "b*": 5, "C*": 5}, "sunlight_absorbed_by_an_opaque_piece_percent": 43, "daylight_through_a_10_nm_film_percent": 22, "width_of_hyperbolic_range_eV": 0.0, "absorption_of_a_small_sphere_in_water_um2_per_um3": {"400 to 700 nm": 14, "700 to 1350 nm": 4.6}, "mean_interband_ε2_from_800_to_2500_nm": 29}, "structure": {"cell": {"a": 4.261, "c": 9.977}, "sites": [["La", "2a", 0, 0, 0], ["Ru", "2a", 0, 0, 0.3432], ["Si", "2a", 0, 0, 0.5804], ["Si", "4b", 0, 0.5, 0.2383]], "relaxed_in": "r²SCAN", "starting_structure": "a calculated one from the Materials Project"}, "ground_state": {"method": "r²SCAN", "program": "dft", "energy_above_hull_meV_per_atom": 4, "magnetic_order": "none"}, "notes_on_the_results": {"notes": ["The free electrons' plasma energy is 4.28 eV (3.8 across c and 5.0 along c). The plasmon is given for light polarised along c, where the crystal conducts best. That polarisation's ε₁ first rises through zero at 0.79 eV, but with an ε₂ of 36 that is too damped to count as a plasmon. The lowest zero that is sharp, or has little loss, is the plasmon at 15.73 eV.", "Up to 8 eV, the mean ε₂ of the transitions between bands has local peaks of 40 at 1.0 eV and 36 at 1.5 eV. For light polarised along c, the ε₂ of the transitions between bands is already over 1 at 0.3 eV, the lowest energy that is looked at, so no onset is given. A clear window, in which it stays under 1 just above the plasmon, is looked for only where the plasmon lies under 5 eV.", "At 633 nm, by axis, ε is −5.6 + 30i across c and 5.5 + 14i along c. Depending on the polarisation, it reflects 64% across c and 43% along c, a contrast of 20 points by the unrounded values.", "The absorption of a small sphere of it in water has no strong, clear peak between 0.5 and 5 eV, but rises to 48 μm² per μm³ by 5 eV. The sphere's plasmon needs ε₁ near −3.5 and a small ε₂.", "From 0.87 eV to 1.62 eV, ε₁ is negative for one polarisation and positive for another, and that is the widest of several such stretches. But to count as hyperbolic it has to be larger in size than ε₂ in both, and no such range is 0.05 eV wide. Within that stretch it comes nearest at 1.21 eV, where ε is 20 + 30i across c and −15 + 22i along c."]}, "run_times": {"this_property": ["r²SCAN single point with independent-particle optics (5 atoms, 600 k-points, 45 empty bands): 2.5 min on 4 vCPUs (AMD EPYC)."]}}